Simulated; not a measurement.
{"formula": "Ta5V5Si6", "space_group": "Amm2", "property": "plasma frequency and Fermi velocity", "method": {"name": "r²SCAN", "program": "The DFT code and BoltzTraP2 26.3.1", "known_error": "In our tests on 28 metals, its plasma frequencies missed the measured ones by 13% in the median and were mostly too high, most of all in the magnets Fe and FeSn, at 1.7 and 2.6 times the measured."}, "notes": ["BoltzTraP2 interpolated the bands from 1090 irreducible k-points. The sums over the Fermi surface are at 300 K, without spin–orbit coupling. The plasma frequency is Drude's, unscreened. All electrons are taken to have one mean free path λ, which isn't calculated. Correlations that make electrons heavier are left out.", "These are the figures of the magnetic order that is given, and can change much with that order.", "The remaining notes are on the crystal's structure and ground state.", "r²SCAN can give a metal moments that are too large, or that the real one lacks, and can choose the wrong order."], "caution": "The crystal's structure or ground state is in some doubt; see the notes after the results.", "structure": {"cell": {"a": 4.929, "b": 12.657, "c": 7.344}, "sites": [["Ta", "2a", 0, 0, 0], ["Ta", "4d", 0, 0.1169, 0.3549], ["Ta", "4e", 0.5, 0.1246, 0.1122], ["V", "2b", 0.5, 0, 0.4909], ["V", "8f", 0.2519, 0.1678, 0.74], ["Si", "2a", 0, 0, 0.6437], ["Si", "2b", 0.5, 0, 0.8306], ["Si", "4d", 0, 0.2043, 0.0347], ["Si", "4e", 0.5, 0.1956, 0.4403]], "relaxed_in": "r²SCAN", "starting_structure": "a calculated one from the Alexandria database"}, "values": {"plasma_frequency_eV": 1.88, "rms_fermi_velocity_1e5_m_per_s": 1.92, "resistivity_times_mean_free_path_1e-16_ohm_m2": 29.2, "lowest_plasma_frequency_eV": 1.5, "highest_plasma_frequency_eV": 2.44, "resistivity_times_mean_free_path_along_best_axis_1e-16_ohm_m2": 17.9, "resistivity_times_mean_free_path_along_worst_axis_1e-16_ohm_m2": 45.6, "spin_polarisation_of_current_percent": -22}, "ground_state": {"method": "r²SCAN", "program": "dft", "energy_above_hull_meV_per_atom": 12, "magnetic_order": "ferromagnetic", "kind_of_order_is_decided_in_this_method": false}, "notes_on_the_results": {"notes": ["The plasma frequency is 2.44 eV along a, 1.56 along b and 1.50 along c, with a root mean square of 1.88.", "The resistivity times λ is 17.9 × 10⁻¹⁶ Ω m² along a, 39.8 along b and 45.6 along c, with a harmonic mean of 29.2.", "The mean plasma frequency is 1.18 eV for the majority spin and 1.47 eV for the minority spin, which add in squares. In these sums the two spins have 0.23 and 0.30 states per eV and atom, with root-mean-square velocities of 1.81 and 1.99 × 10⁵ m/s. With one relaxation time, the current's spin polarisation is 22%, in favour of the minority spin.", "The remaining notes are on the crystal's structure and ground state.", "The magnetic order is undecided, since the lowest states are too close to rank with confidence."]}, "run_times": {"this_property": ["r²SCAN single point with band energies, 8 runs (16 atoms, 384 k-points, spin-polarised): from 41 s (bands at 64 k-points) to 2.5 min (bands at 545 k-points) on 16 vCPUs (AMD EPYC), summing to 13 min.", "BoltzTraP2, band interpolation and Boltzmann transport, 4 runs (16 atoms): from 7 s (20 bands, 64 irreducible k-points) to 14 s (22 bands, 1,090 irreducible k-points) on 4 vCPUs (AMD EPYC), summing to 36 s.", "Together these used 3.5 vCPU-hours."]}}